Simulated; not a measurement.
{"material": "CoSn₃", "family": "alloyed compounds of solder joints and wire bonds", "design": {"compound": "CoSn3", "pad_additive": "none", "pad_percent": 10, "solder_additive": "none", "solder_percent": 30}, "formula": "CoSn3", "started_from": "a structure of the plain compound from a list of calculated crystals, which a learned potential may have relaxed", "space_group_of_that_start": "I4_1/acd", "method": "r²SCAN, at 0 K, with the cell and atoms relaxed and without spin–orbit coupling", "check_against_measurements": {"summary": "For plain compounds the change of volume passed its check against diffraction, where differences between two missed by 1.6 percentage points (root mean square, 106 crystals), or 2.1 for those of Fe and Co (19). So did an additive's effect on it in alloys without Fe or Co, missing by 0.8 in 10 series. The heat was compared with calorimetry on 52 crystals, and on 11 additions, whose effects it missed by 3.7 kJ for each mole of atoms, against a bar of 2.5, and the energy above rivals is unchecked.", "properties": {"change of volume": {"bar": "missed, with an error in an additive's effect of 1.01 percentage points in alloys with Fe or Co, the only ones that missed, against a bar of 1 and 1.7 for predicting no change", "least_change_taken_as_resolved": "2.2 percentage points"}, "heat of reaction": {"bar": "missed, with an error in a change of 11 kJ for each mole of atoms, against a bar of 8 and 27 for predicting no change", "least_change_taken_as_resolved": "11.1 kJ/mol of atoms"}}}, "warnings": "The compound is in the lowest of the ordered structures that were tried, which isn't always the one that is known, and it may form only when hot or under pressure. Most measured compounds of Cu, Ni, Fe and Co give out more heat than is calculated, so a positive heat needn't mean that one doesn't form. The rivals are the elements and a list of binary compounds, calculated in the same way, with no solid solutions or ternary compounds. Phonons aren't tested.", "volume_change_on_forming_from_the_solid_elements_percent": -11.57, "heat_of_formation_kJ_per_mole_of_atoms": -0.29, "energy_above_its_rivals_kJ_per_mole_of_atoms": 0.29, "rivals_lowest_mixture_by_shares_of_the_atoms": {"Sn": 0.5, "CoSn": 0.5}, "largest_move_of_an_atom_on_relaxing_angstrom": 0.09, "largest_strain_of_the_cells_shape_percent": 0.4, "passes_the_test_of_stability": true, "test_of_stability": "On relaxing, no atom moves by over 0.6 Å and the cell's shape strains by at most 12%. The crystal also lies at most 5 kJ for each mole of atoms above its rivals, or, if the compound without additives already lies above its own rivals, at most 5 kJ more than that.", "volume_cubic_angstrom_per_atom": 20.63, "density_g_per_cm3": 8.352, "structure_before_relaxing": {"cell_angstrom": [[-3.1506, 3.1506, 17.0481], [3.1506, -3.1506, 17.0481], [3.1506, 3.1506, -17.0481]], "symbols": ["Co", "Co", "Co", "Co", "Co", "Co", "Co", "Co", "Sn", "Sn", "Sn", "Sn", "Sn", "Sn", "Sn", "Sn", "Sn", "Sn", "Sn", "Sn", "Sn", "Sn", "Sn", "Sn", "Sn", "Sn", "Sn", "Sn", "Sn", "Sn", "Sn", "Sn"], "fractional_positions": [[0.96015, 0.96015, 0.0], [0.28985, 0.78985, 0.5], [0.53985, 0.53985, 0.0], [0.71015, 0.21015, 0.5], [0.78985, 0.28985, 0.5], [0.46015, 0.46015, -0.0], [0.21015, 0.71015, 0.5], [0.03985, 0.03985, 0.0], [0.91459, 0.91459, 0.32917], [0.58541, 0.58541, 0.67083], [0.33541, 0.16459, 0.5], [0.66459, 0.83541, 0.5], [0.83541, 0.33541, 0.17083], [0.16459, 0.66459, 0.82917], [0.41459, 0.08541, -0.0], [0.08541, 0.41459, -0.0], [0.48518, 0.84756, 0.99804], [0.84953, 0.48715, 0.00196], [0.76482, 0.26285, 0.86238], [0.40047, 0.90244, 0.13762], [0.65244, 0.01482, 0.00196], [0.01285, 0.65047, 0.99804], [0.23715, 0.73518, 0.13762], [0.59756, 0.09953, 0.86238], [0.26482, 0.40244, 0.50196], [0.90047, 0.76285, 0.49804], [0.98518, 0.98715, 0.63762], [0.34953, 0.34756, 0.36238], [0.09756, 0.23518, 0.49804], [0.73715, 0.59953, 0.50196], [0.51285, 0.51482, 0.36238], [0.15244, 0.15047, 0.63762]]}, "structure_after_relaxing": {"cell_angstrom": [[-3.1177, 3.1177, 16.9793], [3.1177, -3.1177, 16.9793], [3.1177, 3.1177, -16.9793]], "symbols": ["Co", "Co", "Co", "Co", "Co", "Co", "Co", "Co", "Sn", "Sn", "Sn", "Sn", "Sn", "Sn", "Sn", "Sn", "Sn", "Sn", "Sn", "Sn", "Sn", "Sn", "Sn", "Sn", "Sn", "Sn", "Sn", "Sn", "Sn", "Sn", "Sn", "Sn"], "fractional_positions": [[0.96, 0.96, 0.0], [0.29, 0.79, 0.5], [0.54, 0.54, -0.0], [0.71, 0.21, 0.5], [0.79, 0.29, 0.5], [0.46, 0.46, -0.0], [0.21, 0.71, 0.5], [0.04, 0.04, -0.0], [0.91301, 0.91301, 0.32601], [0.58699, 0.58699, 0.67399], [0.33699, 0.16301, 0.5], [0.66301, 0.83699, 0.5], [0.83699, 0.33699, 0.17399], [0.16301, 0.66301, 0.82601], [0.41301, 0.08699, -0.0], [0.08699, 0.41301, -0.0], [0.47722, 0.85924, 1.00142], [0.85782, 0.4758, -0.00142], [0.77278, 0.2742, 0.88202], [0.39218, 0.89076, 0.11798], [0.64076, 0.02278, -0.00142], [0.0242, 0.64218, 1.00142], [0.2258, 0.72722, 0.11798], [0.60924, 0.10782, 0.88202], [0.27278, 0.39076, 0.49858], [0.89218, 0.7742, 0.50142], [0.97722, 0.9758, 0.61798], [0.35782, 0.35924, 0.38202], [0.10924, 0.22722, 0.50142], [0.7258, 0.60782, 0.49858], [0.5242, 0.52278, 0.38202], [0.14076, 0.14218, 0.61798]]}, "unused_percentage": "Where the design's additive is \"none\", nothing is added, and the percentage beside it has no effect.", "run_times": ["r²SCAN relaxation of the cell, 2 runs (32 atoms): 393 to 547 s each on 16 vCPUs (AMD EPYC, Intel Xeon).", "r²SCAN bands in the DFT code (32 atoms): 81 s on 16 vCPUs (AMD EPYC)."]}